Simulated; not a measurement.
{"formula": "NdAl3(BO3)4", "space_group": "C2/c", "property": "lattice thermal conductivity", "of": {"temperature_K": 300}, "method": {"name": "the phonons' Boltzmann equation with three-phonon, four-phonon and isotope scattering, and wave-like tunnelling between branches, on forces from r²SCAN", "program": "Our DFT code, phono3py 4.13 and FourPhonon 1.3, with our own scripts for the force constants", "known_error": "In our test of r²SCAN near 300 K on 44 crystals that are bonded in three dimensions, it lay typically 13% above single crystals' measured values and 50% above polycrystals', and one in ten was off by a factor of 2."}, "notes": ["The crystal is taken as perfectly ordered, and any mixing of its elements on one kind of site, as in a solid solution, would usually lower the conductivity, and greatly if their masses differ widely.", "The conductivity is a mean over directions, for the perfect lattice as it is at 0 K, whether or not that survives to this temperature.", "The force constants were fitted to the forces in 70 randomly displaced supercells, with Born charges found by perturbation theory in our DFT code with r²SCAN.", "The strongest bonds set the cubic forces' share, which says little of a loosely held atom.", "The carriers' medians are weighted by the heat that each mode carries, and that of the free path needn't be the product of the other two. These medians follow whichever modes still carry the heat, so more scattering can raise them.", "Branches are counted from the lowest at each wavevector.", "The phonons' mesh has 150 wavevectors, and a listed mode's share of the heat is that of all its equivalent wavevectors together. The modes nearest Γ also stand for the longer waves that the mesh misses, so their shares, and those of the lowest frequencies, depend on the mesh.", "Tunnelling between branches is in the conductivity, and is left out of the shares of the heat and of the medians.", "The 4f levels of Nd, which scatter phonons and hold heat in a real crystal, are left out.", "Wavevectors q are in the reciprocal axes of the conventional cell.", "Our tests of these vibrations against measurement had no crystal with a partly filled 4f shell in the core.", "The remaining notes are on the crystal's structure and ground state.", "Nd is calculated as trivalent, with its 4f electrons held in the core, so their moment and levels are left out. Its PAW file is pslibrary's, regenerated with an added f projector that was set by agreement with VASP.", "The gap in r²SCAN is usually too narrow, but the 4f levels that are left out, above all Pr's and Tb's, can really lie inside a wide gap, and make the real one narrower still."], "values": {"conductivity_W_per_m_K": 7.6, "conductivity_by_axis_W_per_m_K": {"a": 8.2, "b": 9.3, "c": 5.5}, "isotopically_pure_conductivity_W_per_m_K": 7.8, "conductivity_in_100_nm_grains_W_per_m_K": 5.7, "conductivity_by_axis_within_one_100_nm_grain_W_per_m_K": {"a": 6.1, "b": 7.0, "c": 4.1}, "frequency_below_which_heat_is_carried_in_100_nm_grains_cm-1": {"50%": 134, "90%": 328}, "percent_of_heat_by_the_lowest_three_branches_in_100_nm_grains": 32, "lattice_thermal_diffusivity_mm2_per_s": 2.9, "isochoric_heat_capacity_MJ_per_m3_K": 2.65, "heat_carriers": {"median_free_path_nm": 20, "median_speed_km_per_s": 3.1, "median_lifetime_ps": 7.2, "percent_of_heat_capacity_that_carries_half_the_heat": 1.8}, "frequency_below_which_heat_is_carried_cm-1": {"50%": 99, "90%": 288}, "percent_of_heat_by_frequency_cm-1": {"0 to 50": 16, "50 to 100": 34, "100 to 150": 15, "150 to 200": 14, "200 to 250": 6, "250 to 300": 5, "300 to 350": 3, "350 to 400": 2, "over 400": 4}, "percent_of_heat_by_branch": {"1": 21, "2": 16, "3": 7, "4": 3, "5": 6, "6": 3, "7 to 120": 43}, "modes_that_carry_the_most_heat": [{"branch": 3, "at": "q = (0, 1/5, 0)", "equivalent_wavevectors": 2, "frequency_cm-1": 65, "speed_km_per_s": 7.5, "lifetime_ps": 19, "percent_of_heat": 3.1}, {"branch": 1, "at": "q = (1/5, 0, 0)", "equivalent_wavevectors": 2, "frequency_cm-1": 44, "speed_km_per_s": 4.5, "lifetime_ps": 34, "percent_of_heat": 2.9}, {"branch": 1, "at": "q = (0, 1/5, 0)", "equivalent_wavevectors": 2, "frequency_cm-1": 29, "speed_km_per_s": 4.0, "lifetime_ps": 55, "percent_of_heat": 2.5}, {"branch": 1, "at": "q = (1/5, 1/5, 0)", "equivalent_wavevectors": 4, "frequency_cm-1": 45, "speed_km_per_s": 3.3, "lifetime_ps": 34, "percent_of_heat": 2.4}, {"branch": 2, "at": "q = (1/5, 1/5, 0)", "equivalent_wavevectors": 4, "frequency_cm-1": 54, "speed_km_per_s": 4.0, "lifetime_ps": 20, "percent_of_heat": 2.1}, {"branch": 1, "at": "q = (1/5, 1/5, −1/3)", "equivalent_wavevectors": 4, "frequency_cm-1": 55, "speed_km_per_s": 3.3, "lifetime_ps": 26, "percent_of_heat": 2.1}, {"branch": 2, "at": "q = (0, 1/5, 0)", "equivalent_wavevectors": 2, "frequency_cm-1": 37, "speed_km_per_s": 4.9, "lifetime_ps": 29, "percent_of_heat": 2.0}, {"branch": 5, "at": "q = (1/5, 0, −1/3)", "equivalent_wavevectors": 2, "frequency_cm-1": 88, "speed_km_per_s": 5.0, "lifetime_ps": 17, "percent_of_heat": 1.9}], "heat_capacity_weighted_anharmonic_linewidth_percent_of_frequency": 1.0, "cubic_forces_at_classical_thermal_displacements_percent_of_harmonic": 12, "four_phonon_percent_of_heat_carrying_phonons_scattering": 8, "tunnelling_percent_of_conductivity": 10}, "structure": {"cell": {"a": 7.262, "b": 9.364, "c": 11.132, "beta": 103.38}, "sites": [["Nd", "4e", 0, 0.0374, 0.25], ["Al", "4e", 0, 0.5894, 0.25], ["Al", "8f", 0.0556, 0.2505, 0.5286], ["B", "8f", 0.1929, 0.3151, 0.2221], ["B", "8f", 0.2483, 0.4711, 0.9943], ["O", "8f", 0.0613, 0.2435, 0.1369], ["O", "8f", 0.0956, 0.099, 0.9387], ["O", "8f", 0.0951, 0.3978, 0.9256], ["O", "8f", 0.1602, 0.2628, 0.7053], ["O", "8f", 0.187, 0.4581, 0.2423], ["O", "8f", 0.2494, 0.1191, 0.4963]], "relaxed_in": "r²SCAN", "starting_structure": "a calculated one from the Materials Project"}, "ground_state": {"method": "r²SCAN", "program": "our DFT code", "energy_above_hull_meV_per_atom": 0, "magnetic_order_without_4f_moments": "none"}, "notes_on_the_results": {"notes": ["The conductivity would be 8% higher without four-phonon scattering, and unchanged in the relaxation-time approximation.", "Our own correction for the longest sound waves, which phono3py's mesh samples poorly, gives 12% of the conductivity.", "The grains' walls are taken to scatter every phonon. The conductivity in grains includes 0.76 W/(m K) of tunnelling, which was calculated again with the walls' scattering added to the modes' widths. The values by axis within one grain include tunnelling.", "Tunnelling isn't calculated again for the mean values without four-phonon scattering and with one isotope of each element, but is held at 0.75 W/(m K).", "By the fitted force constants, the lowest optical mode at Γ is 60 cm⁻¹, with 75% of its kinetic energy on Nd and 20% on O; and the lowest mode of the waves that double the cell, at q = (0, 0, 1/2), is 50 cm⁻¹, with 60% of its kinetic energy on Nd and 25% on O. A mode can be low because its atoms are heavy, so these shares needn't show which atom is held most loosely.", "A separate calculation of its harmonic spectrum, by frozen waves, found no imaginary mode at its own wavevectors."]}, "run_times": {"this_property": ["Drawing of randomly displaced supercells: 5 s on 4 vCPUs (AMD EPYC).", "Our DFT code, r²SCAN single point, 74 runs: from 5 s (120 atoms, 2 k-points) to 45 s (200 atoms, 4 k-points) on 16 vCPUs, summing to 16 min.", "Our DFT code, r²SCAN DFPT permittivity and Born charges with their ground state (40 atoms, 30 k-points): 94 s on 16 vCPUs (AMD EPYC).", "phono3py and FourPhonon, phonon Boltzmann transport with three-phonon scattering and randomly sampled four-phonon processes, after a fit of force constants to given forces (40 atoms, 150 three-phonon q-points): 15 min on 16 vCPUs (Intel Xeon).", "Together these used 8.6 vCPU-hours."]}}